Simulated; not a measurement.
{"formula": "MgNi2RhC", "space_group": "P4/mmm", "property": "magnetic moments under pressure", "method": {"name": "r²SCAN, from cells of slightly less and more volume with the shape and atoms relaxed, at 0 K", "program": "dft", "known_error": "In our tests of r²SCAN on three strongly magnetic metals, the net moment's fall with pressure was within 12% of the measured one in two of them, but three times too small in YFe₂, and in 29 crystals whose d ln m/d ln V was 1 or more, another meta-GGA found no magnetic order in half, and typically differed by a factor of two in the rest."}, "caution": "The crystal's structure or ground state is in some doubt; see the notes after the results.", "structure": {"cell": {"a": 3.809, "c": 4.001}, "sites": [["Mg", "1a", 0, 0, 0], ["Ni", "2e", 0, 0.5, 0.5], ["Rh", "1c", 0.5, 0.5, 0], ["C", "1d", 0.5, 0.5, 0.5]], "relaxed_in": "r²SCAN", "starting_structure": "a calculated one from the Alexandria database"}, "values": {"log_moment_slope_with_log_volume": 7.66, "hydrostatic_bulk_modulus_GPa": 194}, "ground_state": {"method": "r²SCAN", "program": "dft", "energy_above_hull_meV_per_atom": 35, "magnetic_order": "antiferromagnetic", "kind_of_order_is_decided_in_this_method": false}, "notes_on_the_results": {"notes": ["With 2% less and more volume (steps of 0.02 in ln V), and the shape and atoms relaxed, in the same magnetic order, the pressure changes by +4.05 and −3.70 GPa, which is a bulk modulus of 194 GPa. Each 1% of volume changes a by 0.37% and c by 0.27%.", "The integral of the spin density's size, which is 0.11 μB per atom, changes by −16.35% when squeezed and by +14.29% when stretched, so d ln m/d ln V is 7.66.", "The remaining notes are on the crystal's structure and ground state.", "The magnetic order is undecided, since the lowest states are too close to rank with confidence. DFT often gives a metal weak moments that the real one lacks, so this one's may not be real."]}, "run_times": {"this_property": ["r²SCAN relaxation in a fixed cell, 5 runs (5 atoms, 1,452 k-points, spin-polarised, 1 step): 7 to 13 s each on 16 vCPUs (AMD EPYC), summing to 53 s."]}}